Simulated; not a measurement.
{"formula": "WMoSe4", "space_group": "P-3m1", "property": "point defect", "of": {"defect": "Se vacancy", "site": ["Se", "2d", "1/3", "2/3", 0.4384]}, "method": {"name": "r²SCAN+rVV10 supercell at one k-point, searched from several starting structures in PBEsol, corrected for its size, and set against HSE06's band edges", "program": "VASP 6.6.1, with our DFT code for the band edges and the permittivity, and pydefect 0.10.1 for the correction", "known_error": "Seven anion vacancies' levels were 0.6 eV from measured ones on average; formation energies were 0.5 eV off for Schottky and Frenkel pairs, nearly all in halides, and a like calculation of neutral oxygen vacancies was 0.8 eV off."}, "caution": "Some of these results are doubtful; see the notes after them.", "values": {"host_band_gap_eV": 1.38, "stable_charges": [0, -1], "transition_levels": [{"charges": "0/-1", "above_valence_band_eV": 0.89, "below_conduction_band_eV": 0.49}], "formation_energy_with_fermi_level_at_valence_band_top_eV": {"0": 2.15, "-1": 3.04}, "formation_energy_with_fermi_level_in_mid_gap_eV": 2.15, "growth_for_these_energies": {"favours_the_defect": "most", "chemical_potentials_from_elements_at_0_K_eV": {"Se": -0.93}, "in_equilibrium_with": ["elemental W", "solid W₂MoSe₆ from our own calculations", "solid MoSe₂ from the Materials Project"]}, "opposite_growth": {"chemical_potentials_from_elements_at_0_K_eV": {"Se": 0.0}, "in_equilibrium_with": ["elemental Se"], "adds_to_formation_energy_eV": 0.93}, "unpaired_electrons": {"0": 0, "-1": 1}, "capture_of_a_carrier": {"charge_before": -1, "captures": "hole", "zero_phonon_line_eV": 0.89, "relaxation_energy_eV": 0.07, "mean_phonon_energy_meV": null, "huang_rhys_factor": null, "classical_barrier_to_nonradiative_capture_eV": null, "emission_peak_if_radiative_eV": 0.82, "emission_width_at_300_K_eV": 0.14}}, "structure": {"cell": {"a": 3.303, "c": 26.241}, "sites": [["W", "2d", "1/3", "2/3", 0.1252], ["Mo", "2d", "1/3", "2/3", 0.6247], ["Se", "2d", "1/3", "2/3", 0.3121], ["Se", "2d", "1/3", "2/3", 0.4384], ["Se", "2d", "1/3", "2/3", 0.8113], ["Se", "2d", "1/3", "2/3", 0.9382]], "relaxed_in": "r²SCAN+rVV10", "starting_structure": "a calculated one from the Alexandria database"}, "ground_state": {"method": "r²SCAN+rVV10", "program": "our DFT code", "energy_above_hull_meV_per_atom": 1, "magnetic_order": "none"}, "notes_on_the_results": {"notes": ["Charges from +2 to −2 were calculated, in a supercell of 108 atoms whose images lie 9.9 Å apart. There, at one mean-value k-point, away from Γ, VASP relaxed eleven defect structures with PBEsol, and then, with r²SCAN+rVV10, the best at each charge that the defect held. A relaxation stops, often at its first step in the second functional, once it is predicted to gain under 4 meV more in the first or 8 meV in the second, and that gain is counted. One that runs out of steps may have up to 50 meV left. The size correction (after Kumagai and Oba) uses a static permittivity taken as 6.6 to 15.5 by axis. In our DFT code's perturbation theory with r²SCAN a polar vibration is too near zero in frequency to fix the permittivity, and that vibration is taken as real and very soft. Of three sites it is on the one that is lowest at a charge of +2, by 0.01 and 0.16 eV in PBEsol. Its other charges were started only there, and on another site its levels may differ. Of the four sites that Se has, only three were calculated.", "Aligned by the mean electrostatic potential, HSE06's valence-band top lies 0.19 eV below r²SCAN+rVV10's, and its conduction-band bottom 0.19 eV above r²SCAN+rVV10's, whose gap is 1.00 eV with the supercell's settings. These values leave out spin–orbit coupling, which narrows the ground state's gap by 0.04 eV. Unless it is said below, a deep level stays put while those edges move, so its depth changes by that edge's shift.", "At a charge of 0, its 3 nearest Mo (at first 2.53 Å away) move about 0.05 Å inwards. At a charge of −1, with one unpaired electron and 75% of the atoms' spin on two Mo, its 3 nearest Mo (at first 2.53 Å away) move about 0.05 Å inwards.", "These energies put the crystal 1 meV per atom above its competing phases of other formulas, which is within the functional's error, so it is taken as level with them, which narrows the chemical potentials' range or fixes them.", "At a charge of −1 the defect can capture a hole from the valence-band top, which frees 0.89 eV. The atoms then move, by 1.3 amu^½ Å in mass-weighted distance, and give 0.07 eV to phonons, so the emission peaks at 0.82 eV. They relax too little within the cell for the phonons' energy to be told from noise, but by a classical estimate the band is 0.14 eV wide at half its height at 300 K. As it came, that energy is 24 meV, for a Huang–Rhys factor of 2.9, which is only for information. The two states' parabolas cross 2.5 eV up, which is the classical barrier to capture without light. Any error in HSE06's gap passes into these energies. With so little relaxation the barrier can't be told from noise either. In our tests in GaN, this method's emission peaks were 0.15 to 0.9 eV too low.", "These numbers aren't settled, and are only for information. With the Fermi level at the valence-band top, the formation energy came out at 4.56 eV at a charge of −2.", "The remaining notes are on the crystal's structure and ground state.", "At its size, the gap in r²SCAN+rVV10 is typically 20 to 40% too narrow, by our tests, and can be under half the real one."]}, "run_times": {"this_property": ["Our DFT code, r²SCAN single point, 2 runs (12 atoms): 7 s (49 k-points) and 12 s (225 k-points) on 4 vCPUs (AMD EPYC).", "Our DFT code, r²SCAN single point with band energies, 3 runs (12 atoms): from 10 s (49 k-points, bands at 20 k-points) to 14 s (144 k-points, bands at 4 k-points) on 4 vCPUs (AMD EPYC), summing to 38 s.", "Our DFT code, HSE06 single point with band energies (12 atoms, 64 k-points, bands at 2 k-points): 73 s on 16 vCPUs (AMD EPYC).", "Our DFT code, r²SCAN DFPT Γ-point phonons, permittivity and Born charges with their ground state (12 atoms, 144 k-points, further k-points of its own for the field's response): 80 s on 16 vCPUs (AMD EPYC).", "pydefect, finite-size charge corrections, 12 runs: 2 to 3 s each on 4 vCPUs, summing to 33 s.", "Its runs, timed or not, include those on the perfect crystal, and any on an element, but not those behind its hull of competing phases."]}}